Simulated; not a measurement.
{"formula": "NaYPu2S4", "space_group": "P2/m", "property": "magnetic ground state among collinear orders", "method": {"name": "r²SCAN", "program": "dft", "known_error": "On compounds of Ce, Yb and the actinides in our tests, it told rightly whether a magnet has a net moment or is an antiferromagnet in 29 of 41, and gave moments to 30 of 43 that have no magnetic order."}, "notes": ["The moments are spins alone, and a site's is that within a sphere whose radius is about 0.4 of its atom's shortest bond.", "A label such as Pu1 counts that element's sites, in the structure's order.", "The values with spin–orbit coupling rest on a further run, with no atom moved and the spins started along c. All the others leave it out. A small change in an actinide's spin doesn't show that the coupling matters little.", "A partly filled 5f shell has several states in r²SCAN, and a calculation can end in one that is up to 0.1 eV per atom above the lowest, with another gap and another ranking of the magnetic orders. In our tests, r²SCAN's volumes for metals with moments on plutonium ran from 6% too small to 10% too large.", "The moments on plutonium are the spins alone, without the orbital moment, which opposes the spin and is usually as large or larger. The real moments on plutonium, and their order, may be quite different, and in many such metals they vanish. With five 5f electrons plutonium's real moment is about 1 μB at most, and with six it is zero, so a larger spin here doesn't mean a larger real moment.", "The fillings of the 5f orbitals in these states weren't compared, so some of the difference between them may not be a coupling of the spins.", "DFT can miss strong correlation in the 5f bands of plutonium, so the real states at the Fermi level may be quite different.", "r²SCAN can give a metal moments that are too large, or that the real one lacks, and can choose the wrong order."], "caution": "Some of these results are doubtful; see the notes after them.", "values": {"magnetic_order": "antiferromagnetic", "kind_of_order_is_decided_in_this_method": true, "net_moment_μB_per_formula_unit": 0.0, "site_moments_μB": {"Pu1": [5.09, -5.09], "Pu2": [4.94, -4.94], "S1": [0.03, -0.03], "S2": [0.04, -0.04]}, "with_spin_orbit": {"sizes_of_spin_moments_μB": {"Pu": {"from": 4.74, "to": 4.88}}}, "without_it_on_the_same_k_points": {"sizes_of_spin_moments_μB": {"Pu": {"from": 4.95, "to": 5.09}}}, "list_of_orders": [{"order": "the ground state's order (spins opposed in none of the Pu1–Pu1 pairs at 3.95 Å, none of the Pu2–Pu2 pairs at 3.95 Å, none of the Pu1–Pu2 pairs at 3.95 Å and all of the Pu1–Pu1 pairs at 7.00 Å)", "energy_meV_per_magnetic_atom": -41}, {"order": "parallel spins", "energy_meV_per_magnetic_atom": 0}, {"order": "spins opposed in none of the Pu1–Pu1 pairs at 3.95 Å, none of the Pu2–Pu2 pairs at 3.95 Å, half of the Pu1–Pu2 pairs at 3.95 Å and none of the Pu1–Pu1 pairs at 7.00 Å", "energy_meV_per_magnetic_atom": 62}, {"order": "spins opposed in all of the Pu1–Pu1 pairs at 3.95 Å, none of the Pu2–Pu2 pairs at 3.95 Å, half of the Pu1–Pu2 pairs at 3.95 Å and all of the Pu1–Pu1 pairs at 7.00 Å", "energy_meV_per_magnetic_atom": 99}]}, "structure": {"cell": {"a": 6.959, "b": 3.959, "c": 6.858, "beta": 108.88}, "sites": [["Na", "1a", 0, 0, 0], ["Y", "1f", 0, 0.5, 0.5], ["Pu", "1e", 0.5, 0.5, 0], ["Pu", "1g", 0.5, 0, 0.5], ["S", "2m", 0.2421, 0, 0.7434], ["S", "2n", 0.2473, 0.5, 0.2558]], "relaxed_in": "r²SCAN", "starting_structure": "a calculated one from the Alexandria database"}, "ground_state": {"method": "r²SCAN", "program": "dft", "energy_above_hull_meV_per_atom": 46}, "notes_on_the_results": {"notes": ["By their coarse meshes of k-points, the list's energies can be several meV off.", "Spins are parallel out to 6.86 Å, and opposed in all of the Pu1–Pu1 pairs at 6.96 Å and in all of the Pu2–Pu2 pairs at 6.96 Å. The spins form alternating (100) layers, 6.6 Å apart.", "This is the lowest state found from 12 collinear starts. The list's distances and energies, per Pu, are from rougher runs with fewer k-points, on the structure relaxed from parallel spins. With the two compared states relaxed and with the full k-points, this state lies 40 meV per Pu below parallel spins. The list leaves out further states, from +75 up.", "Spin–orbit coupling takes the ground state's density of states at the Fermi level from 0.33 to 0.70 per eV per atom. So large a change may come from a sharp peak, and is then unreliable."]}}